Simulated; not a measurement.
{"formula": "La2CoNi3Ge4", "space_group": "P-4m2", "property": "Bader charges", "method": {"name": "r²SCAN, with Bader's analysis of the density", "program": "our DFT code", "known_error": "In our tests on over 100 crystals, our DFT code's and VASP's mean charges of an element differed by 0.01 e in the median, and by about 0.3 e at most, in perchlorates, where our DFT code's match a calculation with all the electrons."}, "notes": ["Sites are numbered by element in the order of the structure's list, and are given only where an element's atoms differ by 0.05 e or more.", "A Bader charge is not an oxidation state: in a salt it's usually smaller, and in an alloy it also counts how the atoms share the space.", "Our own script averages the atoms' charges, and gives any maximum of the density on a bond between two like atoms of a non-metal or metalloid to those atoms.", "Electrons between the atoms, as in an electride, count as an atom's unless the density has a maximum there.", "The remaining notes are on the crystal's structure and ground state.", "r²SCAN puts the magnetic metals Cr, Fe and Co too low in energy beside many of their compounds, so one that has been made can seem unstable, most of all where that element is among its competing phases.", "r²SCAN can give a metal moments that are too large, or that the real one lacks, and can choose the wrong order."], "structure": {"cell": {"a": 4.186, "c": 9.772}, "sites": [["La", "2g", 0, 0.5, 0.2499], ["Co", "1a", 0, 0, 0], ["Ni", "1b", 0.5, 0.5, 0], ["Ni", "2g", 0, 0.5, 0.6219], ["Ge", "1c", 0.5, 0.5, 0.5], ["Ge", "1d", 0, 0, 0.5], ["Ge", "2g", 0, 0.5, 0.8749]], "relaxed_in": "r²SCAN", "starting_structure": "a calculated one from the Alexandria database"}, "values": {"mean_charges_e": {"La": 1.54, "Co": -0.15, "Ni": -0.45, "Ge": -0.4}, "charges_of_unlike_sites_e": {"Ni1": -0.35, "Ni2": -0.5, "Ge1": -0.25, "Ge2": -0.25, "Ge3": -0.55}, "mean_basin_volumes_Å3": {"La": 20.4, "Co": 14.2, "Ni": 14.7, "Ge": 18.0}}, "ground_state": {"method": "r²SCAN", "program": "our DFT code", "energy_above_hull_meV_per_atom": 9, "magnetic_order": "antiferromagnetic"}, "run_times": {"this_property": ["Our DFT code, r²SCAN single point with Bader charges (20 atoms, 288 k-points, spin-polarised): 2.2 min on 16 vCPUs (AMD EPYC)."]}}